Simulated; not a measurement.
{"formula": "Sc3Pd", "space_group": "Immm", "property": "Bader charges", "method": {"name": "r²SCAN, with Bader's analysis of the density", "program": "our DFT code", "known_error": "In our tests on over 100 crystals, our DFT code's and VASP's mean charges of an element differed by 0.01 e in the median, and by about 0.3 e at most, in perchlorates, where our DFT code's match a calculation with all the electrons."}, "notes": ["Sites are numbered by element in the order of the structure's list, and are given only where an element's atoms differ by 0.05 e or more.", "A Bader charge is not an oxidation state: in a salt it's usually smaller, and in an alloy it also counts how the atoms share the space.", "Our own script averages the atoms' charges, and gives any maximum of the density on a bond between two like atoms of a non-metal or metalloid to those atoms.", "Electrons between the atoms, as in an electride, count as an atom's unless the density has a maximum there."], "caution": "The crystal's structure or ground state is in some doubt; see the notes after the results.", "values": {"mean_charges_e": {"Sc": 0.86, "Pd": -2.58}, "charges_of_unlike_sites_e": {"Sc1": 0.61, "Sc2": 0.98}, "mean_basin_volumes_Å3": {"Sc": 16.9, "Pd": 33.7}}, "structure": {"cell": {"a": 3.44, "b": 4.887, "c": 10.04}, "sites": [["Sc", "2a", 0, 0, 0], ["Sc", "4j", 0.5, 0, 0.2899], ["Pd", "2c", 0.5, 0.5, 0]], "relaxed_in": "r²SCAN", "starting_structure": "a calculated one from the Alexandria database"}, "ground_state": {"method": "r²SCAN", "program": "our DFT code", "energy_above_hull_meV_per_atom": 57, "magnetic_order": "none"}, "notes_on_the_results": {"notes": ["The remaining notes are on the crystal's structure and ground state.", "Another structure of this formula, one built by analogy with a form of Y₃Pd, in space group Pnma, lies 21 meV per atom below the crystal."]}, "run_times": {"this_property": ["Our DFT code, r²SCAN single point with Bader charges (4 atoms, 2,560 k-points): 68 s on 4 vCPUs (Intel Xeon)."]}}